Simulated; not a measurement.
{"formula": "C22H26O4", "space_group": "P-1", "property": "effective masses", "method": {"name": "r²SCAN+rVV10 without spin–orbit coupling or phonons, as the bare bands' conductivity masses, averaged over each edge's carriers at 300 K", "program": "The DFT code and BoltzTraP2 26.3.1"}, "notes": ["A carrier's mass is the harmonic mean over directions.", "The distance to the next band is the least at one k-point, among the states within 0.1 eV of the edge.", "A density-of-states mass gives the effective density of states at 300 K, and can lie under the conductivity mass where a band isn't parabolic.", "Values are capped at 50 mₑ. A heavier mass is only rough, and the interpolation's noise can make it far too light.", "Coordinates of k are in the reciprocal axes of the conventional cell.", "The remaining notes are on the crystal's structure and ground state.", "In a crystal of molecules, the gap in r²SCAN+rVV10 was typically 35 to 45% narrower than by G₀W₀ in our tests."], "values": {"electron_mass_mₑ": 3.0, "electron_masses_by_direction_mₑ": {"at 9° from a": 1.2, "at 12° from [1−10]": 7.5, "normal to the ab plane": "over 50"}, "electron_density_of_states_mass_mₑ": 4.7, "effective_density_of_conduction_states_at_300_K_per_cm3": 2.6e+20, "conduction_bottom_at": "zone-boundary point k = (0.5, 0.5, 0.5)", "distance_to_the_next_conduction_band_eV": 0.02, "hole_mass_mₑ": 8.8, "hole_masses_by_direction_mₑ": {"at 14° from a": 3.3, "at 18° from the normal to the ac plane": 30, "at 9° from the normal to the ab plane": "over 50"}, "hole_density_of_states_mass_mₑ": 7.0, "effective_density_of_valence_states_at_300_K_per_cm3": 4.7e+20, "valence_top_at": "zone-boundary point k = (0.5, 0.5, 0.5)", "distance_to_the_next_valence_band_eV": 0.04}, "structure": {"cell": {"a": 5.36, "b": 8.087, "c": 11.856, "alpha": 71.17, "beta": 89.95, "gamma": 72.01}, "sites": [["C", "2i", 0.0135, 0.3966, 0.2154], ["C", "2i", 0.0863, 0.7261, 0.6944], ["C", "2i", 0.1502, 0.5024, 0.2332], ["C", "2i", 0.206, 0.1548, 0.6484], ["C", "2i", 0.2223, 0.8238, 0.7241], ["C", "2i", 0.2381, 0.6191, 0.1309], ["C", "2i", 0.3237, 0.044, 0.0798], ["C", "2i", 0.3249, 0.9611, 0.6396], ["C", "2i", 0.352, 0.2846, 0.581], ["C", "2i", 0.4048, 0.1819, 1.0012], ["C", "2i", 0.4187, 0.8647, 0.0782], ["H", "2i", 0.0253, 0.5967, 0.8762], ["H", "2i", -0.0034, 0.21, 0.6137], ["H", "2i", 0.0483, 0.7409, 0.6007], ["H", "2i", 0.185, 0.0747, 0.1426], ["H", "2i", 0.1933, 0.5088, 0.3206], ["H", "2i", 0.2125, 0.1443, 0.7428], ["H", "2i", 0.2582, 0.8031, 0.819], ["H", "2i", 0.2597, 0.4247, 0.5825], ["H", "2i", 0.2903, 0.9662, 0.5473], ["H", "2i", 0.3318, 0.3221, 1.0018], ["H", "2i", 0.3585, 0.2911, 0.4876], ["H", "2i", 0.4447, 0.7637, 0.3777], ["H", "2i", 0.4604, 0.0827, 0.3381], ["O", "2i", 0.2233, 0.621, 0.0284], ["O", "2i", 0.339, 0.734, 0.1649]], "relaxed_in": "r²SCAN+rVV10", "starting_structure": "a measured one from the Crystallography Open Database"}, "ground_state": {"method": "r²SCAN+rVV10", "program": "dft", "energy_above_hull_meV_per_atom": 177, "magnetic_order": "none"}, "notes_on_the_results": {"notes": ["Electrons, whose edge lies at the zone-boundary point k = (0.5, 0.5, 0.5): 1.16 mₑ at 9° from a, 7.52 at 12° from [1−10] and 330 normal to the ab plane, with a harmonic mean of 3.00. Their density-of-states mass, with all bands and valleys, is 4.70 mₑ. At the edge's own wavevector, the next band lies 0.08 eV higher. Among the states within 0.1 eV of the edge, that vertical distance falls to about 0.02 eV.", "Holes, whose edge lies at the zone-boundary point k = (0.5, 0.5, 0.5): 3.33 mₑ at 14° from a, 30.5 at 18° from the normal to the ac plane and 120 at 9° from the normal to the ab plane, with a harmonic mean of 8.77. Their density-of-states mass, with all bands and valleys, is 7.01 mₑ. At the edge's own wavevector, the next band lies 0.08 eV lower. Among the states within 0.1 eV of the edge, that vertical distance falls to about 0.04 eV.", "The remaining notes are on the crystal's structure and ground state.", "Its volume ends 7% smaller than in the measured structure from which it began. The calculation leaves out thermal and zero-point expansion."], "on_the_method": {"known_error": "We have no test on crystals of molecules or on bands as narrow as its electrons' and holes', whose masses depend strongly on the functional, and whose real carriers often hop as small polarons."}}, "run_times": {"this_property": ["r²SCAN+rVV10 single point with band energies, 5 runs (52 atoms, 24 k-points): from 15 s (bands at 61 k-points) to 31 s (bands at 320 k-points) on 16 vCPUs (AMD EPYC), summing to 1.9 min.", "BoltzTraP2, band interpolation and Boltzmann transport (52 atoms, 5 bands, 516 irreducible k-points): 6 s on 4 vCPUs (AMD EPYC).", "Together these used 30 vCPU-minutes."]}}